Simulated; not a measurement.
{"formula": "Ce2H2ICl3", "space_group": "P3m1", "property": "band gap and magnetic moments under pressure", "method": {"name": "r²SCAN+rVV10, from cells of slightly less and more volume with the shape and atoms relaxed, at 0 K", "program": "dft", "known_error": "In our tests of r²SCAN on nine mostly stiff crystals without moments, the gap's dE/d ln V was on average 1.0 eV from the measured one and its dE/dP 7 meV per GPa, though a soft crystal's error per GPa can be many times that, and those tests say nothing of a magnet's slopes."}, "notes": ["The slopes leave out spin–orbit coupling, which can change them.", "The remaining notes are on the crystal's structure and ground state.", "r²SCAN leaves the 4f electron of trivalent Ce at the Fermi level, which can make an insulator a metal. A partly filled 4f shell has several states in r²SCAN, and a calculation can end in one that is up to 0.1 eV per atom above the lowest.", "Beside the open 4f shell of trivalent Ce, Eu or Yb, the gap in r²SCAN+rVV10 usually opens at the 4f levels, and was 4 to 8 times too narrow in our tests on five oxides.", "r²SCAN+rVV10 can choose the wrong magnetic order, or give one to a crystal that really has none."], "caution": "The crystal's structure or ground state is in some doubt; see the notes after the results.", "structure": {"cell": {"a": 4.021, "c": 13.504}, "sites": [["Ce", "1a", 0, 0, 0], ["Ce", "1a", 0, 0, 0.4694], ["H", "1b", "1/3", "2/3", 0.4694], ["H", "1c", "2/3", "1/3", 0.9956], ["I", "1b", "1/3", "2/3", 0.8349], ["Cl", "1b", "1/3", "2/3", 0.1279], ["Cl", "1c", "2/3", "1/3", 0.3397], ["Cl", "1c", "2/3", "1/3", 0.5991]], "relaxed_in": "r²SCAN+rVV10", "starting_structure": "a calculated one from the Open Quantum Materials Database"}, "values": {"gap_slope_with_pressure_meV_per_GPa": null, "gap_slope_with_log_volume_eV": null, "least_direct_gap_slope_with_log_volume_eV": null, "log_moment_slope_with_log_volume": null, "hydrostatic_bulk_modulus_GPa": null}, "ground_state": {"method": "r²SCAN+rVV10", "program": "dft", "energy_above_hull_meV_per_atom": 4, "band_gap_eV": 0.54, "band_gap_with_spin_orbit_eV": 0.48, "magnetic_order": "ferromagnetic", "kind_of_order_is_decided_in_this_method": false}, "notes_on_the_results": {"notes": ["The moments end in another state, even with no strain, so the numbers that follow may be far off, and don't count as results. With 2% less and more volume (steps of 0.02 in ln V), and the shape and atoms relaxed, in the same magnetic order, the pressure changes by +0.48 and −0.38 GPa, which is a bulk modulus of 21.5 GPa. Each 1% of volume changes a by 0.13% and c by 0.74%. With no strain, the r²SCAN+rVV10 gap comes out at 0.62 eV when the crystal is relaxed again, and not 0.54, so no slope is given. From the squeezed cell to the stretched one, the conduction bands begin 0.544, 0.623 and 0.563 eV above the top of the valence bands. The integral of the spin density's size, which is 0.27 μB per atom, changes by +0.34% when squeezed and by +0.41% when stretched, but some spins turn over, so no slope is given.", "The remaining notes are on the crystal's structure and ground state.", "The magnetic order is undecided, since no other order was obtained on this structure.", "A distortion to a lower symmetry shifts atoms by up to 0.01 Å, which is averaged out in the structure that is given."]}, "run_times": {"this_property": ["r²SCAN+rVV10 relaxation in a fixed cell, with its SCF unconverged, 9 runs (32 atoms, 48 k-points, spin-polarised): 7.7 to 21 min each on 16 vCPUs, summing to 2.5 h.", "r²SCAN+rVV10 relaxation in a fixed cell, 9 runs (32 atoms, 48 k-points, spin-polarised): from 61 min (5 steps) to 1.9 h (6 steps) on 32 vCPUs (Intel Xeon), summing to 13 h.", "r²SCAN+rVV10 single point with band energies, 3 runs (32 atoms, 48 k-points, spin-polarised): from 30 min (bands at 38 k-points) to 72 min (bands at 39 k-points) on 16 vCPUs, summing to 2.2 h.", "r²SCAN+rVV10 single point with band energies, with its SCF unconverged, 2 runs (32 atoms, 48 k-points, bands at 39 k-points, spin-polarised): 8.0 to 16 min each on 16 vCPUs.", "Together these used 490 vCPU-hours."]}}